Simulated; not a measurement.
{"formula": "Ga3AlAs4", "space_group": "P-43m", "property": "a dopant's or impurity's charge states, levels and formation energy", "of": {"defect": "Zn on Al's site"}, "series": ["Guests on Al's site in Ga3AlAs4 (P-43m)", "Zn on Al's site in different crystals"], "results": {"r²SCAN": {"method": {"name": "r²SCAN supercell at one k-point, searched from several starting structures in PBEsol, corrected for its size, and set against HSE06's band edges, with the energies of the states that are stable or nearly so from a larger supercell of 96 atoms at four k-points", "program": "VASP 6.6.1 for the supercells and the alignment of the band edges, and our DFT code for the host's permittivities, gap in HSE06 and competing phases, with our own scripts for the search, the relaxations and the size correction", "known_error": "As it's run here, 23 levels of single acceptors were 0.20 eV from measured ones on average, or 48% of their mean depth, and mostly too deep. It gave no value for 1 more, which may be the harder ones. The tests of the method as it's run here weren't blind: the calculation, and our rules for which values count, were refined after results on those cases had been seen, though nothing was fitted to them. With earlier builds and no larger supercell, a blind test missed our pass mark on 15 acceptors, whose depths were 0.20 eV from measured ones on average (75% of the mean depth), and mostly too large. Formation energies were checked only for 8 interstitial 3d metals in Si, and were 0.43 eV (16%) from measured ones on average, and mostly too low.", "formation_energies": "They are VASP's, all shifted by under 0.01 eV, which is our DFT code's difference from it on single points at a charge of −1, each with its own elements. That is because VASP's PAW files here are lighter."}, "values": {"host_band_gap_in_HSE06_eV": 1.67, "stable_charges": [0, -1], "transition_levels": [{"charges": "0/-1", "rests_on": "a hydrogen-like model with r²SCAN's band mass", "above_valence_band_eV": 0.04, "below_conduction_band_eV": 1.63, "kind": "shallow acceptor"}], "formation_energy_with_fermi_level_at_valence_band_top_eV": {"0": 0.63, "-1": 0.68}, "formation_energy_with_fermi_level_in_mid_gap_eV": -0.16, "growth_for_these_energies": {"favours_the_defect": "most", "chemical_potentials_from_elements_at_0_K_eV": {"Zn": -0.22, "Al": -1.03}, "in_equilibrium_with": ["solid Zn₃As₂ from the Materials Project", "solid ZnAs₂ from the Materials Project", "solid AlAs from the Materials Project"]}}, "bader_charges": {"method": "Bader's partition of r²SCAN's density in our DFT code, on VASP's structures and spins, in units of e. They are usually much smaller than formal charges.", "by_the_cell's_charge": {"−1": {"guest": 0.57, "atom_that_it_replaces": 2.1, "nearest_neighbours": [{"element": "As", "count": 4, "mean_charge": -0.77, "in_the_perfect_crystal": -1.1}]}}}, "second_code": {"method": "Our DFT code repeated the stable states in r²SCAN as single points on VASP's structures and spins, with its own PAW files and its own energies of the elements. It then searched each for a lower electronic state, with the spin free and the atoms held. The structures, the band edges, any change in a larger supercell and any hydrogen-like estimate are taken from the first calculation, so those aren't checked.", "formation_energy_from_the_elements_in_mid_gap": {"VASP_eV": 0.64, "dft_eV": 0.64, "difference_as_percent": 0.3}, "search_by_charge": {"−1": "It found no state more than 0.05 eV lower."}}}, "HSE06": {"method": {"name": "HSE06 supercell at one k-point, with the atoms relaxed from where r²SCAN left them after a search in PBEsol, and corrected for its size, with r²SCAN's changes of energy in a larger supercell of 96 atoms at four k-points", "program": "Our DFT code, after the semilocal runs in VASP 6.6.1, with our own scripts for the search, the relaxations and the size correction", "known_error": "As it's run here, 22 levels of single acceptors were 0.12 eV from measured ones on average, or 29% of their mean depth. It gave no value for 2 more, which may be the harder ones. The tests of the method as it's run here weren't blind: the calculation, and our rules for which values count, were refined after results on those cases had been seen, though nothing was fitted to them."}, "values": {"host_band_gap_eV": 1.67, "stable_charges": [0, -1], "transition_levels": [{"charges": "0/-1", "rests_on": "a hydrogen-like model with r²SCAN's band mass", "above_valence_band_eV": 0.04, "below_conduction_band_eV": 1.63, "kind": "shallow acceptor"}]}}, "DD-RSH-CAM": {"method": {"name": "DD-RSH-CAM supercell at one k-point, with the atoms relaxed from where r²SCAN left them after a search in PBEsol, and corrected for its size, with r²SCAN's changes of energy in a larger supercell of 96 atoms at four k-points", "program": "Our DFT code, after the semilocal runs in VASP 6.6.1, with our own scripts for the search, the relaxations and the size correction", "known_error": "As it's run here, 20 levels of single acceptors were 0.53 eV from measured ones on average, or 122% of their mean depth, and mostly too deep. We count that as a miss. It gave no value for 4 more, which may be the harder ones. The tests of the method as it's run here weren't blind: the calculation, and our rules for which values count, were refined after results on those cases had been seen, though nothing was fitted to them."}, "values": {"host_band_gap_eV": 1.89, "stable_charges": [0, -1], "transition_levels": [{"charges": "0/-1", "rests_on": "a hydrogen-like model with r²SCAN's band mass", "above_valence_band_eV": 0.04, "below_conduction_band_eV": 1.85, "kind": "shallow acceptor"}]}}}, "agreement": "The functionals r²SCAN, HSE06 and DD-RSH-CAM agree that this defect can turn negative (an acceptor level), and that it is stable at a charge of 0 and −1. A level counts here however deep it is, and needn't dope the crystal. The one level that can be compared is (0/−1): r²SCAN, HSE06 and DD-RSH-CAM make it shallow by the same hydrogen-like model, and differ by under 1% of the gap. These results aren't independent: the hybrids start from r²SCAN's structures and spins, or from each other's, and try no other charge, and r²SCAN takes HSE06's band edges.", "formation_energy_from_the_elements_in_mid_gap": {"about": "The guest comes from its element at 0 K, and any atom that it replaces returns to its own, so no compound limits their chemical potentials. The Fermi level is in the middle of HSE06's gap, and each method has its own lowest charge there. The elements have r²SCAN's structures and magnetic orders in each method, but for weak moments and moves worth under 0.05 eV, and any change that r²SCAN found in a larger supercell is added in each. Unless it's noted otherwise, the r²SCAN and rev-vdW-DF2 values are VASP's, shifted by our DFT code's difference from it on single points in r²SCAN. The HSE06 value comes from the same code and supercells as its levels, with no dispersion forces. The rev-vdW-DF2 value comes from single points in VASP on r²SCAN's structures and spins, at each charge within 0.5 eV of the lowest in r²SCAN. HSE06's and rev-vdW-DF2's formation energies haven't been checked against measurements.", "r²SCAN": {"program": "VASP, shifted towards our DFT code", "charge": -1, "energy_eV": 0.64}, "HSE06": {"program": "our DFT code", "charge": -1, "energy_eV": 0.69, "by_charge_with_fermi_level_at_valence_band_top_eV": {"−1": 1.52}}, "rev-vdW-DF2": {"program": "VASP, shifted towards our DFT code", "charge": -1, "energy_eV": 0.62}, "agreement": {"on_the_sign": "they agree", "spread_eV": 0.07, "spread_as_percent_of_the_mean_size": 11}}, "explaining_quantities": {"about": "These are for the first supercell, and the charges that came out stable, except those whose energy is only an estimate. Each functional relaxes from the last one's structure, and stops once it's predicted to gain under 8 meV more (16 in r²SCAN, after its first step), so distances may be a few hundredths of an Å off its own minimum, or still the last one's. One k-point can split bonds that should be equal, by as much as 6% for a soft centre in a narrow gap, and so a splitting of that size doesn't show a real distortion. A guest's move off its site may be false too. Orbitals are Kohn–Sham ones at the supercell's one k-point, which misses the band edges, and count from that functional's own valence-band top with no correction for the cell's charge, so they aren't transition levels. The nearest atoms needn't all be bonded.", "host_band_edges_on_r²SCAN's_structure_with_the_mean_potentials_aligned": {"r²SCAN": {"valence_band_top_eV": 0.0, "conduction_band_bottom_eV": 1.28}, "HSE06": {"valence_band_top_eV": -0.18, "conduction_band_bottom_eV": 1.49}}, "host_static_permittivity_in_r²SCAN_principal_values": [12.6, 12.6, 12.6], "r²SCAN": {"moments_and_shares": "within VASP's atomic spheres", "nearest_atoms_of_the_replaced_atom_Å": {"As": [2.45, 2.45, 2.45, 2.45]}, "by_charge": {"-1": {"no_atom_moved_in_this_functional": true, "nearest_atoms_Å": {"As": [2.42, 2.42, 2.42, 2.42]}, "guest_off_its_site_Å": 0.01, "largest_move_of_a_host_atom_Å": 0.04, "the_cell's_moment_μB": 0, "highest_filled_orbital": {"eV": -0.45, "percent_on_the_guest": 5}, "lowest_empty_orbital": {"eV": 2.01, "percent_on_the_guest": 1}}}}, "HSE06": {"moments_and_shares": "Hirshfeld's and Voronoi's, in our DFT code", "nearest_atoms_of_the_replaced_atom_Å": {"As": [2.45, 2.45, 2.45, 2.45]}, "by_charge": {"-1": {"nearest_atoms_Å": {"As": [2.44, 2.44, 2.45, 2.45]}, "guest_off_its_site_Å": 0.0, "largest_move_of_a_host_atom_Å": 0.04, "the_cell's_moment_μB": 0, "highest_filled_orbital": {"eV": -0.49, "percent_on_the_guest": 5}, "lowest_empty_orbital": {"eV": 2.35, "percent_on_the_guest": 1}}}}, "DD-RSH-CAM": {"moments_and_shares": "Hirshfeld's and Voronoi's, in our DFT code", "nearest_atoms_of_the_replaced_atom_Å": {"As": [2.45, 2.45, 2.45, 2.45]}, "by_charge": {"-1": {"nearest_atoms_Å": {"As": [2.46, 2.46, 2.46, 2.46]}, "guest_off_its_site_Å": 0.0, "largest_move_of_a_host_atom_Å": 0.04, "the_cell's_moment_μB": 0, "highest_filled_orbital": {"eV": -0.47, "percent_on_the_guest": 4}, "lowest_empty_orbital": {"eV": 2.39, "percent_on_the_guest": 1}}}}}, "structure": {"host": {"relaxed_in": "r²SCAN", "relaxed_by": "our DFT code", "cell": {"a": 5.671}, "sites": [["Ga", "3c", 0, 0.5, 0.5], ["Al", "1a", 0, 0, 0], ["As", "4e", 0.2498, 0.2498, 0.2498]], "starting_structure": "an ordered model of a disordered alloy, made by putting other elements into a structure from the Materials Project or the Crystallography Open Database and relaxing it with the learned potential PET-OMat"}, "defect_in_r²SCAN": {"supercell_vectors_Å": [[-5.671, -5.671, 5.671], [-5.671, 5.671, 5.671], [-5.671, 0.0, -11.342]], "the_16_nearest_atoms_from_the_guest_by_charge_Å": {"-1": [["As", -1.39, -1.4, 1.39], ["As", 1.4, -1.4, -1.4], ["As", 1.4, 1.4, 1.4], ["As", -1.39, 1.4, -1.4], ["Ga", 2.82, 0.03, 2.82], ["Ga", -2.82, -0.03, 2.82], ["Ga", -2.82, 0.03, -2.83], ["Ga", -2.82, 2.83, -0.03], ["Ga", 0.03, 2.83, 2.82], ["Ga", 2.82, 2.83, 0.02], ["Ga", -0.02, 2.83, -2.82], ["Ga", 2.83, -0.03, -2.83], ["Ga", -2.82, -2.83, 0.03], ["Ga", -0.03, -2.83, 2.83], ["Ga", 2.83, -2.83, -0.04], ["Ga", 0.04, -2.83, -2.83]]}}}, "notes": {"on all the methods": ["Charges from +1 to −1 were calculated, in a supercell of 48 atoms whose images lie 9.8 Å apart. There, at one mean-value k-point, away from Γ, VASP relaxed twelve defect structures with PBEsol, and then, with r²SCAN, the best at each charge that the defect held. A relaxation stops, often at its first step in the second functional, once it is predicted to gain under 4 meV more in the first or 8 meV in the second (16 after its first step), and that gain is counted. One that runs out of steps may have up to 50 meV left. The size correction (after Kumagai and Oba) uses a static permittivity of 12.6. Of the structures in PBEsol, 4 began from random distortions, at a charge of −1. Where PBEsol left other forms near the best there, the lowest few were relaxed in r²SCAN too. That stage found no clearly lower state that is counted.", "Only the nearest neighbours are listed, so longer bonds may be left out.", "Every value leaves out spin–orbit coupling, which in r²SCAN narrows the host's gap by 0.10 eV (8%).", "The host was relaxed with its symmetry kept. On a coarser k-mesh that both codes took, VASP's gap with the supercell's PAW files differs from our DFT code's in HSE06 by −0.017 eV (−1.0%), and in DD-RSH-CAM by −0.084 eV (−4.5%). The conduction-band bottom is set by our DFT code's gap, so depths below it from VASP's cells would change by as much against VASP's own.", "DD-RSH-CAM's share of exact exchange comes from the electronic permittivity in r²SCAN, and wasn't made self-consistent. Fitted to the screening in the random-phase approximation on r²SCAN's bands, its inverse range is 1.20 Å⁻¹.", "The search can still miss a lower structure. In 91 settled defects of a random sample, twelve further random starting structures at each charge that they held lowered the least energy at some Fermi level by over 0.1 eV in 11, in r²SCAN's first supercell. The median of those falls was 0.4 eV (17% of the gap), and the largest 1.9 eV. Counting unstable charges too, 27 of 424 states fell by over 0.1 eV. This record's values include no such further random structures.", "To scale any error here, 0.1 eV is 6% of this crystal's gap in HSE06. The tests and other runs of ours that the methods' notes cite mostly used earlier builds of the programs."], "on r²SCAN": ["Aligned by the mean electrostatic potential, HSE06's valence-band top lies 0.18 eV below r²SCAN's, and its conduction-band bottom 0.21 eV above r²SCAN's, whose gap is 1.28 eV with the supercell's settings. Unless it is said below, a deep level stays put while those edges move, so its depth changes by that edge's shift.", "With r²SCAN, VASP also relaxed the states that are stable or nearly so in a larger supercell, of 96 atoms whose images lie 13.9 Å apart, and corrected them likewise. That changed their energies by +0.01 eV at −1. In that cell they and the perfect crystal were last relaxed with four k-points in place of one, which by itself changed their energies by up to 0.01 eV. The results include those changes, while the structures are the first cell's. Any other charge takes the change of the nearest one that was repeated. Counting from the valence-band top, the first cell alone gave (0/−1) shallow, about 0.043 eV from the valence-band top by a hydrogen-like model.", "The level (0/−1) is shallow: no deeper state of its hole was found by a search that began in PBEsol, and a hydrogen-like model with a calculated band mass of 0.5 free-electron masses binds it by roughly 0.043 eV.", "At a charge of −1, it has 4 As at 2.42 Å, where Al had 4 As at 2.45 Å.", "These energies put the crystal 3 meV per atom above its competing phases of other formulas, which is within the functional's error, so it is taken as level with them, which narrows the chemical potentials' range or fixes them.", "With the Fermi level less than 1.00 eV below the conduction-band bottom its energy is below zero, so it would form until it had pushed the Fermi level back.", "The chemical potentials rest on energies at 0 K in r²SCAN, by our DFT code, of the elements, the host and any competing phases, each relaxed within its symmetry and searched for lower magnetic states in small cells. Those phases were picked from lists of known and predicted crystals by earlier calculations and learned potentials' estimates, so one may have been missed. Unmeasured cells that seem to be only the host with a little of the guest weren't counted."], "on HSE06": ["Our DFT code then relaxed the perfect cell and two of the defect's structures in HSE06, on the same lattice. The perfect cell's atoms hardly moved. The valence-band top and the gap of 1.67 eV are HSE06's by our DFT code for the crystal's own cell, whose atoms were relaxed likewise, but on a k-mesh and with its symmetry kept. That hardly changed the gap.", "At each structure's end our DFT code searched for a lower electronic state, with the net spin free. The atoms were held in that search, so it can miss a state that is lower only once they have moved. For the states that count it found none more than 0.03 eV lower.", "With r²SCAN, VASP also relaxed the states that are stable or nearly so in a larger supercell, of 96 atoms whose images lie 13.9 Å apart, and corrected them likewise. That changed their energies by +0.01 eV at −1. In that cell they and the perfect crystal were last relaxed with four k-points in place of one, which by itself changed their energies by up to 0.01 eV. HSE06 wasn't run in that cell, and its energies at those charges are given the same changes. Any other charge takes the change of the nearest one that was repeated.", "As the Fermi level rises through the gap, the defect's charge goes from 0 to −1. (0/−1) is shallow: no deeper state of its hole was found, and a hydrogen-like model with a calculated band mass of 0.5 free-electron masses binds it by roughly 0.043 eV. No positive state was found to be stable in the gap.", "Counting from the valence-band top, the study from r²SCAN's energies, in the same gap, has (0/−1) shallow, about 0.043 eV from the valence-band top by a hydrogen-like model.", "At a charge of −1, it has 4 As at 2.45 Å, where Al had 4 As at 2.45 Å.", "The defect's own relaxation in HSE06 gained 0.02 eV at 0 and 0.01 eV at −1.", "A shallow level's depth isn't the hybrid's own, since the model takes the mass and permittivity that the study in r²SCAN used."], "on DD-RSH-CAM": ["Our DFT code then relaxed the perfect cell and two of the defect's structures in DD-RSH-CAM, on the same lattice. The perfect cell's atoms moved by up to 0.01 Å, which gained 0.01 eV, and the defect's structures were given the same moves beforehand. The valence-band top and the gap of 1.89 eV are DD-RSH-CAM's by our DFT code for the crystal's own cell, whose atoms were relaxed likewise, but on a k-mesh and with its symmetry kept. That widened the gap by 0.01 eV. DD-RSH-CAM's share of exact exchange falls from 100% at short range to 9% at long range, which is the inverse of the crystal's electronic permittivity, and is half way between at 0.4 Å.", "At each structure's end our DFT code searched for a lower electronic state, with the net spin free. The atoms were held in that search, so it can miss a state that is lower only once they have moved. For the states that count it found none more than 0.03 eV lower.", "With r²SCAN, VASP also relaxed the states that are stable or nearly so in a larger supercell, of 96 atoms whose images lie 13.9 Å apart, and corrected them likewise. That changed their energies by +0.01 eV at −1. In that cell they and the perfect crystal were last relaxed with four k-points in place of one, which by itself changed their energies by up to 0.01 eV. DD-RSH-CAM wasn't run in that cell, and its energies at those charges are given the same changes. Any other charge takes the change of the nearest one that was repeated.", "As the Fermi level rises through the gap, the defect's charge goes from 0 to −1. (0/−1) is shallow: no deeper state of its hole was found, and a hydrogen-like model with a calculated band mass of 0.5 free-electron masses binds it by roughly 0.043 eV. No positive state was found to be stable in the gap.", "Counting from the valence-band top, the study from r²SCAN's energies, in HSE06's gap of 1.7 eV, has (0/−1) shallow, about 0.043 eV from the valence-band top by a hydrogen-like model.", "At a charge of −1, it has 4 As at 2.46 Å, where Al had 4 As at 2.45 Å.", "The defect's own relaxation in DD-RSH-CAM gained 0.04 eV at 0 and 0.04 eV at −1.", "A shallow level's depth isn't the hybrid's own, since the model takes the mass and permittivity that the study in r²SCAN used."]}, "run_times": ["HSE06 single point, with a search for lower states, in our DFT code (48 atoms): 113 s on 8 vCPUs (AMD EPYC).", "HSE06 relaxation, with a search for lower states, in our DFT code, 3 runs (48 atoms): 70 to 329 s each on 8 vCPUs (AMD EPYC).", "HSE06 band edges of the host in our DFT code (8 atoms): 5 s on 16 vCPUs (AMD EPYC).", "HSE06 relaxation of the host's own cell in our DFT code (8 atoms): 14 s on 8 vCPUs (AMD EPYC).", "HSE06 band edges of the host in our DFT code (8 atoms): 12 s on 8 vCPUs (AMD EPYC).", "DD-RSH-CAM single point, with a search for lower states, in our DFT code (48 atoms): 141 s on 8 vCPUs (AMD EPYC).", "DD-RSH-CAM relaxation, with a search for lower states, in our DFT code, 3 runs (48 atoms): 105 to 389 s each on 8 vCPUs (AMD EPYC).", "DD-RSH-CAM band edges of the host in our DFT code (8 atoms): 8 s on 16 vCPUs (AMD EPYC).", "DD-RSH-CAM relaxation of the host's own cell in our DFT code (8 atoms): 29 s on 8 vCPUs (Intel Xeon).", "DD-RSH-CAM band edges of the host in our DFT code (8 atoms): 76 s on 8 vCPUs (Intel Xeon).", "HSE06 single point of a reference in our DFT code, 2 runs (1 to 2 atoms): 11 to 15 s each on 8 vCPUs (AMD EPYC).", "r²SCAN single point, with a search for lower states, in our DFT code, 2 runs (48 atoms): 27 to 34 s each on 8 vCPUs (AMD EPYC).", "r²SCAN single point of a reference in our DFT code, 2 runs (1 to 2 atoms): 2 to 4 s each on 8 vCPUs (AMD EPYC)."]}